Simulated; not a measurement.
{"subject": "Diffusion of one Ta adatom on bare InP(110)", "series": ["Adatoms on bare InP(110), in which the adatom changes", "Ta adatoms on bare faces of compounds and semiconductors, in which the substrate changes"], "substrate": "The cell has In₃₀P₃₀ and one adatom, in 12.49 × 11.77 Å at 90°, and is 24.3 Å high. The slab was cut from the bulk crystal, with 5 atomic layers and a bare, relaxed back. The lowest 2 are held. Its lattice constants are r²SCAN+rVV10's. The clean slab was relaxed in each semilocal method, also from one random shake, which found nothing lower by over 0.02 eV.", "method": {"r²SCAN+rVV10": "Plane-wave PAW in the DFT code, with a cutoff of 450 eV (the middle of a smooth one), 2 × 2 k-points shifted off Γ, Gaussian smearing of 0.01 eV extrapolated to zero, and a dipole correction. Spin is collinear, with a free moment. Each site and saddle is converged to 0.03 eV/Å on DFT's own forces, and each saddle's DFT curvature along its path is negative or nearly zero, unless a doubt says otherwise. Forces had an SCF tolerance of 1e-6 eV an atom, which is looser than the default. Each energy had the default, and the program's search for lower electronic states.", "rev-vdW-DF2": "Converged in the same way in the same cell, with a cutoff of 420 eV. Its points began at r²SCAN+rVV10's, and it had no search of its own for other sites or paths.", "PBEsol": "Converged in the same way in the same cell, with a cutoff of 420 eV. Its points began at r²SCAN+rVV10's, and it had no search of its own for other sites or paths.", "HSE06+D3(BJ)": "Single points on r²SCAN+rVV10's structures, at 420 eV, with the search for lower electronic states. D3 has its published weights, under which its coefficients can jump along a path, so the barriers are HSE06's without it. Only each route's highest saddle was repeated.", "search": "The learned potential PET-MAD-S v1.6.0, corrected to this case's 209 r²SCAN+rVV10 points, proposed the structures. From 17 unlike places it found 4 sites and traced 19 paths between sites. Exchange with the surface's atoms isn't covered. Every energy here is DFT's, but which sites a saddle joins, and the stability of each point in other directions, rest on that corrected potential. One more round let routes stop at minima beneath the surface that lie above the lowest site, and gave no clearly lower route on the corrected potential.", "left_out": "The energies have no zero-point or thermal part, and no spin–orbit coupling. The cell is neutral, and the surface has no defects but those named."}, "known_errors": ["Against 87 measured barriers on flat faces, mostly of metals, r²SCAN+rVV10's median error is 26% (0.08 eV), more often too high than too low, which misses our mark of 20%. Between cases that share an adatom or a substrate and differ by over 0.1 eV, it has the right order in 169 of 186 pairs, with a mean error of 47% of the mean difference. The measurements have errors too, and those of different laboratories sometimes differ severalfold. Only 9 of them aren't on metals (Ge(001), Si(001), TiO2(110), graphene), and there the median error is 31% (0.09 eV), or 26% in PBEsol.", "Against 26 measured adsorption energies of metal atoms, nearly all on metals, r²SCAN+rVV10's median error is 26% (0.53 eV; always guessing the measured median gives 15%), and it binds too strongly in 21. That misses our mark of 10%.", "A harder search from other starts, begun on another potential, was made for 19 random cases of this sort (4 slower ones, on the less symmetric faces above all, had not ended, and may do worse). It changed 1 of 18 barriers by over 0.03 eV (+0.12 eV), and 3 more had a value in only one of the searches. Rearranged structures are only met by chance, and it met one over 0.1 eV below the usual search's lowest in 4 of those cases. In one its lowest site was 0.1 eV (3%) lower.", "Thicker or wider slabs of this sort weren't tried with an adatom."], "meanings": "An adsorption energy is from the clean slab and the free atom, and is negative where the atom binds. A barrier for hopping is the highest saddle on the lowest route that was found from the adatom's lowest site to a copy of it, less that site's energy. A structure counts as rearranged, and not as a site, if an atom of the slab has left its place, or if the adatom lies over 2 Å below where it would touch the slab from above (by covalent radii).", "doubts": ["Some of these results are doubtful; see the notes after them."], "energies_eV": {"barrier for hopping, in the easiest direction": {"r²SCAN+rVV10": 1.756, "rev-vdW-DF2": 2.02, "PBEsol": 1.802, "HSE06": 1.665}, "adsorption energy": {"r²SCAN+rVV10": -5.671, "rev-vdW-DF2": -6.073, "PBEsol": -6.336, "HSE06+D3(BJ)": -5.388}, "adsorption energy in the rearranged structure": {"r²SCAN+rVV10": -5.697}}, "not_found": ["r²SCAN+rVV10 has no barrier for hopping in any other direction, as it didn't converge on a saddle at the top of the path."], "agreement_between_methods": ["The barrier for hopping spans 0.355 eV among these 4 methods, or 20% of their mean size.", "The adsorption energy spans 0.948 eV among these 4 methods, or 16% of their mean size.", "They agree on the sign of each energy that more than one of them gives."], "routes_in_r²SCAN+rVV10": {"barrier for hopping, in the easiest direction": "The route runs along the [1-10] chains. On the corrected potential the route has 3 moves, of 0.1, 0.2 and 4.0 Å, and advances by (-4.2, 0.0) Å. A move of under 0.3 Å is the surface's own rearrangement, such as a dimer's flip."}, "sites_and_saddles_in_r²SCAN+rVV10": {"lowest site": {"nearest_neighbours_A": "1 P at 2.33, 1 P at 2.34, 1 P at 2.37, 1 In at 2.86, 1 In at 3.01, 1 In at 3.03", "height_over_the_clean_slab's_outermost_atom_A": -0.47, "most_displaced_atom_of_the_slab": "In, by 1.36 Å, with its neighbours 1 P at 2.77, 1 P at 2.95, 1 P at 2.97, 1 Ta at 3.61 Å", "adatom's_Bader_charge_e": 1.32, "adatom's_Hirshfeld_moment_muB": 0.11, "cell's_moment_muB": 1.0, "highest_filled_and_lowest_empty_level_at_the_sampled_k_points_from_the_vacuum_eV": {"r²SCAN+rVV10": [-4.9, -4.25], "HSE06+D3(BJ)": [-4.93, -4.04]}, "atoms_around_the_adatom_A": "Ta 0.00 0.00 0.00; P 0.03 1.20 -1.99; P 1.93 -1.27 0.38; P -1.92 -1.36 0.32; In 0.03 2.81 0.50; In -2.22 -0.21 -2.03; In 2.29 -0.27 -1.97; In 0.07 -3.48 0.93"}, "saddle of the hop in the easiest direction": {"energy_over_the_lowest_site_eV": 1.756, "nearest_neighbours_A": "1 P at 2.23, 1 In at 2.74, 1 In at 2.79, 1 In at 2.97", "height_over_the_clean_slab's_outermost_atom_A": 0.25, "most_displaced_atom_of_the_slab": "P, by 1.77 Å, with its neighbours 1 Ta at 2.23 Å", "adatom's_Bader_charge_e": 0.69, "adatom's_Hirshfeld_moment_muB": 0.83, "cell's_moment_muB": 1.0, "highest_filled_and_lowest_empty_level_at_the_sampled_k_points_from_the_vacuum_eV": {"r²SCAN+rVV10": [-5.19, -4.14], "HSE06+D3(BJ)": [-5.27, -3.87]}, "adatom's_rough_share_of_the_motion_along_the_path": 0.44, "atoms_around_the_adatom_A": "Ta 0.00 0.00 0.00; P -0.41 -1.95 1.02; In 1.76 -1.89 -0.93; In -0.60 0.34 -2.70; In -2.30 -1.68 -0.85; P 1.53 1.90 -2.42; P 3.88 -0.70 -0.20; P -2.52 2.07 -2.62"}, "other site 1": {"energy_over_the_lowest_site_eV": 0.405, "nearest_neighbours_A": "1 P at 2.39, 1 P at 2.43, 1 P at 2.44, 1 In at 2.83, 1 In at 2.92, 1 In at 3.10, 1 In at 3.12", "height_over_the_clean_slab's_outermost_atom_A": -0.3, "most_displaced_atom_of_the_slab": "In, by 1.26 Å, with its neighbours 1 P at 2.81, 1 P at 2.82, 1 P at 3.14 Å", "adatom's_Bader_charge_e": 1.17, "adatom's_Hirshfeld_moment_muB": 0.68, "cell's_moment_muB": 1.0, "highest_filled_and_lowest_empty_level_at_the_sampled_k_points_from_the_vacuum_eV": {"r²SCAN+rVV10": [-4.73, -3.95]}, "atoms_around_the_adatom_A": "Ta 0.00 0.00 0.00; P -2.00 -1.29 0.24; P 1.95 -1.45 0.12; P -0.05 1.14 -2.15; In -0.14 2.81 0.28; In -0.12 -2.87 -0.50; In 2.12 -0.22 -2.25; In -2.25 -0.25 -2.15"}, "other site 2": {"energy_over_the_lowest_site_eV": 1.714, "nearest_neighbours_A": "1 P at 2.20, 2 In at 2.76", "height_over_the_clean_slab's_outermost_atom_A": 1.33, "most_displaced_atom_of_the_slab": "In, by 0.68 Å", "adatom's_Bader_charge_e": 0.74, "adatom's_Hirshfeld_moment_muB": 1.08, "cell's_moment_muB": 1.0, "highest_filled_and_lowest_empty_level_at_the_sampled_k_points_from_the_vacuum_eV": {"r²SCAN+rVV10": [-4.78, -3.34]}, "atoms_around_the_adatom_A": "Ta 0.00 0.00 0.00; P 0.00 1.73 -1.36; In 2.27 -0.27 -1.54; In -2.27 -0.27 -1.54; P -2.10 -1.68 -3.66; P 2.10 -1.68 -3.66; P 0.00 -4.37 -1.33; P 4.16 1.40 -1.30; P -4.16 1.40 -1.30"}, "rearranged structure": {"energy_over_the_lowest_site_eV": -0.027, "place": "beneath the surface", "nearest_neighbours_A": "1 P at 2.31, 2 P at 2.61, 2 In at 2.79, 1 P at 2.99, 1 In at 3.01", "height_over_the_clean_slab's_outermost_atom_A": -0.6, "most_displaced_atom_of_the_slab": "In, by 1.20 Å, with its neighbours 1 P at 2.53, 1 Ta at 2.79 Å", "adatom's_Bader_charge_e": 1.32, "adatom's_Hirshfeld_moment_muB": 0.84, "cell's_moment_muB": 1.0, "highest_filled_and_lowest_empty_level_at_the_sampled_k_points_from_the_vacuum_eV": {"r²SCAN+rVV10": [-4.83, -3.82]}, "atoms_around_the_adatom_A": "Ta 0.00 0.00 0.00; P 0.00 2.29 0.31; P 1.91 -0.47 -1.71; P -1.91 -0.47 -1.71; In -2.48 0.85 0.95; In 2.48 0.84 0.95; P 0.00 -2.97 0.39; In 0.00 -2.17 -2.09"}}, "clean_surface": {"band_edges_on_a_Γ_centred_2x2_mesh_from_the_vacuum_eV": {"r²SCAN+rVV10": [-5.41, -4.07], "HSE06+D3(BJ)": [-5.6, -3.91]}, "the_same_at_the_k_points_of_the_adatom's_runs,_which_can_miss_the_edges": {"r²SCAN+rVV10": [-5.66, -3.79], "HSE06+D3(BJ)": [-5.86, -3.61]}}, "free_atom": {"moment_muB": {"r²SCAN+rVV10": 3.0, "rev-vdW-DF2": 3.0, "PBEsol": 3.0, "HSE06+D3(BJ)": 3.0}}, "notes_on_the_results": {"doubts": ["In PBEsol another search's lowest site relaxed into a rearranged structure, 0.33 eV under its own. So its barriers are those of a metastable adatom.", "r²SCAN+rVV10 converged on a lower minimum than the one given, which the search's last paths don't include, so it may have missed a lower site.", "The search met a structure in which the atom has gone beneath the surface, or displaced or reacted with its atoms, and which is 0.03 eV lower in r²SCAN+rVV10. So any barriers are those of a metastable adatom, and the barrier to that structure, which wasn't calculated, may be lower.", "In r²SCAN+rVV10 a path between sites that is lower than the hop leads down into a rearranged structure, on the corrected potential. It wasn't counted as a hop, so the atom may well sink or react before it hops, and no rates are given.", "At the lowest site the atom lies within the top layers, with six or more of their atoms around it, so it is no ordinary adatom."]}, "run_times": ["r²SCAN+rVV10 relaxation of a clean slab (60 atoms): 77 s on 16 vCPUs (AMD EPYC).", "search for sites and paths on the learned potential PET-MAD-S v1.6.0 (61 atoms): 218 s on 8 vCPUs (Intel Xeon).", "r²SCAN+rVV10 single points that steer the search in the DFT code, 39 runs (61 atoms): 76 to 681 s each on 16 vCPUs (AMD EPYC, AMD EPYC 9755, Intel Xeon, Intel Xeon Platinum 8488C).", "search for sites and paths on the learned potential PET-MAD-S v1.6.0, corrected to the DFT points so far, 6 runs (61 atoms): 671 to 4,190 s each on 8 vCPUs (AMD EPYC, Intel Xeon).", "r²SCAN+rVV10 points that settle a minimum, and its search for lower states, in the DFT code, 12 runs (61 atoms): 167 to 1,845 s each on 16 vCPUs (AMD EPYC, Intel Xeon).", "r²SCAN+rVV10 points that settle a saddle, and its search for lower states, in the DFT code, 13 runs (61 atoms): 187 to 1,488 s each on 16 vCPUs (AMD EPYC, Intel Xeon).", "search for sites and paths on the learned potential PET-MAD-S v1.6.0, corrected to the DFT points so far, 6 runs (61 atoms): 470 to 1,647 s each on 16 vCPUs (AMD EPYC, Intel Xeon).", "r²SCAN+rVV10 single point of a clean slab, with the search for lower states, in the DFT code (60 atoms): 274 s on 16 vCPUs (Intel Xeon).", "r²SCAN+rVV10 states of a free atom in the DFT code (1 atoms): 49 s on 8 vCPUs (AMD EPYC).", "r²SCAN+rVV10 single point of a clean slab, for its band edges, in the DFT code (60 atoms): 9 s on one H200.", "rev-vdW-DF2 relaxation of a clean slab, 2 runs (60 atoms): 17 to 62 s each on 16 vCPUs (AMD EPYC).", "rev-vdW-DF2 single point of a clean slab, with the search for lower states, in the DFT code (60 atoms): 73 s on 16 vCPUs (AMD EPYC).", "rev-vdW-DF2 states of a free atom in the DFT code (1 atoms): 31 s on 8 vCPUs (AMD EPYC).", "rev-vdW-DF2 points that settle a saddle, and its search for lower states, in the DFT code (61 atoms): 279 s on 16 vCPUs (AMD EPYC 9755).", "rev-vdW-DF2 points that settle a minimum, and its search for lower states, in the DFT code (61 atoms): 368 s on 16 vCPUs (AMD EPYC 9755).", "PBEsol relaxation of a clean slab, 2 runs (60 atoms): 11 to 44 s each on 16 vCPUs (AMD EPYC).", "PBEsol single point of a clean slab, with the search for lower states, in the DFT code (60 atoms): 38 s on 16 vCPUs (AMD EPYC).", "PBEsol states of a free atom in the DFT code (1 atoms): 16 s on 8 vCPUs (AMD EPYC).", "PBEsol points that settle a saddle, and its search for lower states, in the DFT code (61 atoms): 227 s on 16 vCPUs (AMD EPYC 9755).", "PBEsol points that settle a minimum, and its search for lower states, in the DFT code (61 atoms): 704 s on 16 vCPUs (Intel Xeon Platinum 8488C).", "HSE06+D3(BJ) single point of a clean slab, with the search for lower states, in the DFT code (60 atoms): 29 s on one H200.", "HSE06+D3(BJ) states of a free atom in the DFT code (1 atoms): 51 s on 8 vCPUs (AMD EPYC).", "HSE06+D3(BJ) single point of a clean slab, for its band edges, in the DFT code (60 atoms): 9 s on one H200.", "HSE06+D3(BJ) single points, with the search for lower states, in the DFT code (61 atoms): 979 s on 32 vCPUs (AMD EPYC).", "rev-vdW-DF2 points that settle a minimum, and its search for lower states, in the DFT code (61 atoms): 38 s on one H100.", "PBEsol points that settle a minimum, and its search for lower states, in the DFT code (61 atoms): 60 s on one H100."]}